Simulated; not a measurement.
{"step": "NiCp(NO)* → Ni(cyclo[CCHCHCHCH])(NO)* + H*", "covered_by": "Si*, 16 in the cell, or 15.3 a nm²", "abbreviations": {"Cp": "cyclopentadienyl, C5H5"}, "face": "δ-Ni₂Si(100)", "about": "Part of a network of reactions for the thermal atomic layer deposition of Ni2Si on itself. The slab was cut from the crystal at rev-vdW-DF2's lattice (a = 5.016, b = 3.715, c = 7.040 Å), and is 6.9 Å thick, with its lowest 44% of atoms held and Ni outermost. In rev-vdW-DF2 it had the lowest surface energy, by only 1 to 3%, of 57 endings of 9 low-index faces that aren't polar, each in its smallest cell, at chemical potentials midway between those of the film's equilibria with its two neighbouring solids. In rev-vdW-DF2's tests of this slab with Cl, CO and an adatom, a finer k-mesh than the energies' moved an energy of adsorption by up to 0.007 eV (0.5%), a wider cell (where the site was the same) by 0.009 eV (0.7%), and more held layers by 0.07 eV (5.0%), where the percentages are of those energies' mean size. The film is taken to be this form of the crystal, though it may grow in another, or be amorphous.", "method": "Plane-wave PAW DFT in our DFT code. rev-vdW-DF2 made the structures and vibrations, from starts that learned potentials proposed, and r²SCAN+rVV10, optB88-vdW and RPBE are single points on those structures. optB88-vdW is close kin to rev-vdW-DF2, so their agreement shows little. RPBE has no dispersion, so it binds large fragments too weakly, to the slab and to each other. A star marks what is adsorbed. Energies are electronic, with no zero-point energy unless they say so. PET-MAD ran with D3 dispersion. The slab is Ni48Si24, with its lowest 32 atoms held, in a cell of 1.05 nm² by 27.5 Å, with a dipole correction. Its k-mesh is 2×2 shifted for structures and 3×3 for energies, which are extrapolated from a Gaussian smearing of 0.2 eV. Each energy had a search for lower electronic states. rev-vdW-DF2's also tested for a magnet, and the other methods have spin only where it found one. In a bond or a structure the slab's atoms are marked (s) and the layer's (l), and z is from the slab's highest atom under the layer alone. Atoms count as bonded within 1.22 times the sum of their covalent radii plus 0.1 Å, and hollows of different stacking aren't told apart. Wavenumbers are with the slab held still, so by the reduced mass the stretch of a bond to one of its atoms is too low, by up to about half where that atom is much the lighter. The layer is held still too, so the stretch of a heavy atom's bond to one of its light atoms can be several times too low. The layer serves as the surface. Its atoms stay near their places in the lowest arrangement found in which all touch the slab, and none of the slab's moves by over about 1.8 Å. Each energy is taken against that layer alone. Whatever the equation names is added to the whole layer. Whether such a layer would form, or last at a process's temperature, isn't tested here. Each reactant and product is at its lowest found, in a cell of its own with the whole layer.", "the_layer_alone_in_rev-vdW-DF2": {"copies_by_their_bonds": {"Si to 3 Ni and 2 Si": 5, "Si to 1 Ni": 4, "Si to 2 Ni": 3, "Si to 2 Ni and 1 Si": 2, "Si to 3 Ni and 3 Si": 1, "Si to 3 Ni": 1}, "contacts_of_bonding_length_between_copies": {"Si–Si": 23}}, "search": "The learned potential PET-MAD began 18 scans and 40 guesses with the bonds half made, and refined the lowest. DFT tried 3 of its lowest paths, and a lower one may exist. Moves between sites are taken to be faster than the step.", "known_errors": ["Against 15 barriers of small molecules on Ru, Rh, Ir and NiAl, derived from measurements (three are those of functionals that match molecular beams, one of them RPBE), the mean absolute error was 0.41 eV (46% of the mean size) in rev-vdW-DF2, 0.50 (55%) in r²SCAN+rVV10, 0.35 (39%) in optB88-vdW and 0.16 (18%) in RPBE. On average rev-vdW-DF2 put the 7 from the gas 0.56 eV (77%) too low, the 5 splittings on the surface 0.29 eV (31%) too low and the 3 recombinations 0.28 eV (22%) too high. In rev-vdW-DF2, 29 differences between them of over 0.2 eV (0.87 on average) were 58% off, and 86% had the right sign. So rev-vdW-DF2 missed our pass mark (0.2 eV and 25%, with differences under 50% off and 85% right in sign). RPBE met it. Trends between faces are barely tested. No measured case had a halogen, a precursor or a large ligand, or was on Mo or a silicide.", "In all 26 whole reactions that were checked against tabulated enthalpies (of metal halides, carbonyls and RuO₄), all four methods put the way from the gaseous precursor to the film too far uphill, by a mean 1.6 to 1.9 eV a molecule (47% to 57% of the mean size). Their spread doesn't show this error, and how it's shared among the steps is unknown.", "That check is of clean faces. Among spectators only two values were checked, water's binding among O on Ru and CO's barrier to burning among O on Rh (with 0.44 of a layer, against the measured 0.5), and the mean absolute error was 0.18 eV (20% of the mean size) in rev-vdW-DF2, 0.33 (37%) in r²SCAN+rVV10, 0.18 (21%) in optB88-vdW and 0.27 (30%) in RPBE. These are too few for a pass.", "A lower arrangement may exist. A fragment that is no step's reactant has seldom had such a start.", "Of 161 random states and tops on covered faces, a search twice as long from another seed found one lower by over 0.1 eV for 29 (18%), by 1.12 eV at most, and only a higher one for 25. It found one for 1 of the 2 that had none.", "In 14 random cases with no spin in the narrower cells, VASP's r²SCAN+rVV10 gave the saddles' heights over their two ends within 0.008 eV of this program's on average (1.0% of their mean size), and 0.04 eV at worst."], "outcome": "The top is a saddle that was converged on DFT's forces, with a negative curvature along its mode. DFT relaxations from its two sides gave the structures before and after it. Those could stop at 0.05 eV/Å, so either may be a shelf and no true minimum.", "top_above_the_reactants_eV": {"covered": {"rev-vdW-DF2": 2.34, "r²SCAN+rVV10": 2.35, "optB88-vdW": 2.41, "RPBE": 2.52, "range": "0.18 eV, 7% of their mean size (0.07 eV without RPBE)"}, "clean": {"rev-vdW-DF2": 1.07, "r²SCAN+rVV10": 1.05, "optB88-vdW": 1.21, "RPBE": 1.22}}, "top_above_the_free_molecule_eV": {"covered": {"rev-vdW-DF2": -0.22, "r²SCAN+rVV10": -0.48, "optB88-vdW": -0.33, "RPBE": 1.51, "range": "1.99 eV, 313% of their mean size (0.26 eV without RPBE)", "signs": "differ, but only by RPBE's"}, "clean": {"rev-vdW-DF2": -1.87, "r²SCAN+rVV10": -2.22, "optB88-vdW": -1.66, "RPBE": -0.12}}, "top_above_the_products_eV": {"covered": {"rev-vdW-DF2": 2.65, "r²SCAN+rVV10": 2.62, "optB88-vdW": 2.82, "RPBE": 2.59, "range": "0.23 eV, 9% of their mean size (0.20 eV without RPBE)"}, "clean": {"rev-vdW-DF2": 0.23, "r²SCAN+rVV10": 0.15, "optB88-vdW": 0.3, "RPBE": 0.36}}, "reaction_energy_eV": {"covered": {"rev-vdW-DF2": -0.31, "r²SCAN+rVV10": -0.26, "optB88-vdW": -0.41, "RPBE": -0.07, "range": "0.34 eV, 130% of their mean size (0.15 eV without RPBE)", "signs": "agree"}, "clean": {"rev-vdW-DF2": 0.84, "r²SCAN+rVV10": 0.9, "optB88-vdW": 0.91, "RPBE": 0.86}}, "rise_of_the_top_from_the_clean_face_eV": {"rev-vdW-DF2": 1.64, "r²SCAN+rVV10": 1.74, "optB88-vdW": 1.33, "RPBE": 1.63, "range": "0.41 eV, 26% of their mean size (0.41 eV without RPBE)", "signs": "agree"}, "rates": {"about": "By transition-state theory, at kT/h over the highest in free energy of the top and the two sides, with no tunnelling, diffusion or count of equivalent paths. Where two fragments meet, a constant is per site, and is to be multiplied by both coverages. The adsorbate's atoms vibrate harmonically on a rigid slab, with imaginary modes and those under 50 cm⁻¹ raised to that, which understates the entropy of what is loosely bound. They leave out the layer's own vibrations and the entropy of its arrangements.", "°C": [200, 300, 400], "forward": {"rev-vdW-DF2_zero_point_change_to_the_top_eV": -0.2, "rev-vdW-DF2_prefactor_over_the_top_at_300_°C_per_s": "2.3e+12", "log10_rate_constant_per_s": {"rev-vdW-DF2": [-10.5, -6.4, -3.6], "r²SCAN+rVV10": [-10.6, -6.5, -3.7], "optB88-vdW": [-11.2, -7.1, -4.1], "RPBE": [-12.4, -8.0, -4.9], "range": [1.9, 1.6, 1.3], "range_without_RPBE": [0.7, 0.7, 0.5]}}, "backward": {"rev-vdW-DF2_zero_point_change_to_the_top_eV": -0.12, "rev-vdW-DF2_prefactor_over_the_top_at_300_°C_per_s": "2.6e+13", "log10_rate_constant_per_s": {"rev-vdW-DF2": [-13.7, -8.9, -5.5], "r²SCAN+rVV10": [-13.3, -8.6, -5.2], "optB88-vdW": [-15.5, -10.4, -6.8], "RPBE": [-13.0, -8.3, -5.0], "range": [2.5, 2.1, 1.8], "range_without_RPBE": [2.2, 1.8, 1.6]}}, "from_the_gas": {"about": "Of an ideal gas that is trapped at every collision, and then either leaves or takes this step, on 15 sites a nm².", "collisions_per_site_and_s_at_10_Pa": [6500.0, 5900.0, 5500.0], "log10_chance_per_collision": {"rev-vdW-DF2": [-1.6, -2.2, -2.6], "r²SCAN+rVV10": [0.0, -0.3, -0.7], "optB88-vdW": [-0.6, -1.3, -1.8], "RPBE": [-20.0, -17.4, -15.5], "range": [20.0, 17.1, 14.8], "range_without_RPBE": [1.6, 1.9, 1.9]}}}, "in_rev-vdW-DF2": {"apart": {"NiCp(NO)*": "Ni to 2 Si; N to 2 Si; O to 1 Si", "Ni(cyclo[CCHCHCHCH])(NO)*": "Ni to 2 Si; C to 1 Si; N to 2 Si; O to 1 Si", "H*": "H to 1 Si"}, "along_the_path": {"before": {"eV_against_the_top_on_the_structures_mesh": -1.69, "parting_C8–H9_Å": 1.11, "bonded": "Ni to 1 Ni and 3 Si; C to 1 Si; N to 2 Si; O to 1 Si"}, "top": {"eV_against_the_top_on_the_structures_mesh": 0.0, "parting_C8–H9_Å": 1.6, "bonded": "Ni to 1 Si; C to 1 Si; H to 1 Si; N to 2 Si; O to 1 Si"}, "after": {"eV_against_the_top_on_the_structures_mesh": -1.19, "parting_C8–H9_Å": 2.67, "bonded": "Ni to 2 Si; C to 1 Si; H to 1 Si; N to 2 Si; O to 1 Si"}}, "at_the_top": {"bonds_to_the_slab_Å": {"Ni1–Si(l)": [2.27], "C8–Si(l)": [1.91], "H9–Si(l)": [1.66], "N12–Si(l)": [1.83, 1.84], "O13–Si(l)": [1.72]}, "own_bonds_Å": {"Ni1–C2": 2.03, "Ni1–C4": 2.14, "C2–C4": 1.44, "Ni1–C6": 2.25, "C4–C6": 1.41, "Ni1–C8": 2.28, "C6–C8": 1.45, "Ni1–C10": 2.08, "C2–C10": 1.43, "C8–C10": 1.46, "Ni1–N12": 1.85, "N12–O13": 1.58}, "bader_charge_e": -2.76, "bader_charges_e": {"Ni1": 0.4, "C2": -0.1, "C4": -0.08, "C6": -0.07, "C8": -0.63, "C10": -0.1, "N12": -1.25, "O13": -0.93}, "work_function_eV": {"the_layer_alone": 4.84, "with_it": 4.25}, "wavenumbers_cm-1": "1124i 97 111 137 152 196 218 237 245 285 314 353 381 480 521 550 579 675 728 772 800 807 830 856 879 992 1029 1041 1105 1144 1256 1310 1376 1394 1464 3117 3123 3134 3147", "structure_Å": "Ni1 0.00 0.00 3.28; C2 1.09 -0.52 4.92; H3 0.98 -1.50 5.38; C4 0.39 0.68 5.28; H5 -0.39 0.77 6.02; C6 0.85 1.72 4.45; H7 0.46 2.74 4.44; C8 1.90 1.23 3.57; H9 3.30 1.94 3.86; C10 1.99 -0.20 3.85; H11 2.70 -0.88 3.41; N12 -1.38 0.75 2.30; O13 -2.15 1.97 2.94; Si(l) -0.18 -1.74 1.84; Si(l) 2.91 2.18 2.26; Si(l) -0.63 1.30 0.71; Si(l) -3.12 1.07 1.84"}}, "notes": ["NiCp(NO)* is bound differently on the clean face (Ni to 3 Ni and 2 Si; C to 1 Ni (×4); N to 1 Ni), so the two faces' values are of unlike states.", "Ni(cyclo[CCHCHCHCH])(NO)* is bound differently on the clean face (Ni to 3 Ni and 1 Si; C to 1 Ni (×5); N to 1 Ni), so the two faces' values are of unlike states.", "The two faces' tops are bound in unlike ways, so their difference includes a change of path."], "doubts": ["Some of these results are doubtful; see the notes after them."], "notes_on_the_results": {"doubts": ["NiCp(NO)* on the clean face has a ring that lies on the slab, and holds its Ni by only one carbon, so it's well on the way to splitting.", "Ni(cyclo[CCHCHCHCH])(NO)* moves an atom of the slab or the layer by 0.96 Å, so it doesn't simply lie on the face as that was cut.", "In rev-vdW-DF2 1 of 3 starts of Ni(cyclo[CCHCHCHCH])(NO)* didn't stay as they were. The lowest of those became Ni(cyclo[CCHCHCHCH])* + NO*, 0.01 eV below the given state, which may be short-lived.", "Ni(cyclo[CCHCHCHCH])(NO)* on the clean face has a ring that lies on the slab, and holds its Ni by only one carbon, so it's well on the way to splitting."]}, "run_times": ["a search for a fragment's layers with the learned potential PET-MAD (97 atoms): 3,870 s on 16 vCPUs (AMD EPYC).", "anneals by molecular dynamics, and relaxations with a learned potential, and not DFT (88 atoms): 92 s on one shared H100.", "relaxations with a learned potential, and not DFT (88 atoms): 1 s on one shared H100.", "rev-vdW-DF2 relaxation of a slab in our DFT code, 5 runs (88 atoms): 44 to 94 s each on 16 vCPUs (AMD EPYC).", "rev-vdW-DF2 single point on a slab in our DFT code, with a search for lower electronic states, 4 runs (88 to 101 atoms): 26 to 645 s each on 16 vCPUs (AMD EPYC, Intel Xeon).", "a search for a fragment's poses with the learned potential PET-MAD (101 atoms): 2,430 s on 16 vCPUs (Intel Xeon).", "a search for a step's saddles with the learned potential PET-MAD (101 atoms): 3,040 s on 16 vCPUs (AMD EPYC).", "rev-vdW-DF2 search for a saddle and its ends in our DFT code, with the learned potential PET-MAD choosing the steps (101 atoms): 7,085 s on 16 vCPUs (Intel Xeon).", "r²SCAN+rVV10 single point on a slab in our DFT code, with a search for lower electronic states, 2 runs (88 to 101 atoms): 171 to 247 s each on 16 vCPUs (AMD EPYC).", "optB88-vdW single point on a slab in our DFT code, with a search for lower electronic states, 2 runs (88 to 101 atoms): 51 to 98 s each on 16 vCPUs (AMD EPYC, Intel Xeon).", "RPBE single point on a slab in our DFT code, with a search for lower electronic states, 2 runs (88 to 101 atoms): 43 to 87 s each on 16 vCPUs (AMD EPYC, Intel Xeon).", "rev-vdW-DF2 force constants of an adsorbate by finite differences in our DFT code, 3 runs (101 atoms): 446 to 588 s each on 16 vCPUs (AMD EPYC, Intel Xeon)."]}